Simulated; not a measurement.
{"formula": "Hf2InSb3", "space_group": "P-4m2", "property": "band gap", "method": {"name": "HSE06, without phonons or spin–orbit coupling, but for the values that name the coupling", "program": "dft", "known_error": "In our tests HSE06 closed several narrow gaps, of up to 0.3 eV, and an optical one of 0.75 eV. A zero can also be false where the real crystal has a lower symmetry."}, "values": {"band_gap_eV": 0.0, "band_gap_with_spin_orbit_eV": 0.0}, "structure": {"cell": {"a": 4.023, "c": 8.733}, "sites": [["Hf", "2g", 0, 0.5, 0.269], ["In", "1a", 0, 0, 0], ["Sb", "1b", 0.5, 0.5, 0], ["Sb", "2g", 0, 0.5, 0.6163]], "relaxed_in": "r²SCAN", "starting_structure": "a calculated one from the Alexandria database"}, "ground_state": {"method": "r²SCAN", "program": "dft", "energy_above_hull_meV_per_atom": 81, "band_gap_eV": 0.0, "band_gap_with_spin_orbit_eV": 0.0, "magnetic_order": "none"}, "notes_on_the_results": {"notes": ["When HSE06 is made self-consistent with spin–orbit coupling, there is still no gap."]}, "run_times": {"this_property": ["HSE06 single point with band energies (6 atoms, 147 k-points, bands at 6 k-points): 18 s on 16 vCPUs (AMD EPYC).", "r²SCAN+SOC single point with band energies (6 atoms, 192 k-points, with a search for the band edges over many further k-points): 15 s on 16 vCPUs (AMD EPYC).", "HSE06+SOC single point with band energies (6 atoms, 147 k-points, bands at 4 k-points): 78 s on 32 vCPUs (AMD EPYC).", "Together these used 50 vCPU-minutes."]}}